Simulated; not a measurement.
{"formula": "V6IrSi", "space_group": "Pm-3", "property": "electric field gradients and quadrupole couplings", "method": {"name": "r²SCAN", "program": "dft", "known_error": "In our tests on 74 crystals, 83 quadrupole couplings of various elements lay typically 10% from the measured ones, and within 25% four times in five, though small ones can be far off."}, "notes": ["The gradients are for atoms at rest. Vzz is the tensor's principal value of largest size. A coupling is the size of eQVzz/h, for the isotope's tabulated quadrupole moment Q (Stone, IAEA, INDC(NDS)-0833, 2021).", "Spin–orbit coupling is left out, which can move the gradients at and beside Ir. In our tests it moved some heavy elements' by next to nothing, and Bi's in Bi₂Se₃ by over half."], "structure": {"cell": {"a": 4.72}, "sites": [["V", "6f", 0.2509, 0, 0.5], ["Ir", "1a", 0, 0, 0], ["Si", "1b", 0.5, 0.5, 0.5]], "relaxed_in": "r²SCAN", "starting_structure": "a calculated one, made by putting other elements into a structure from the Materials Project or the Crystallography Open Database and relaxing it with the learned potential PET-OMat"}, "values": {"sites": {"V": {"Vzz_1e21_V_per_m2": -2.81, "asymmetry": 0.34, "Vzz_axis": "along ⟨100⟩", "isotope": "51V", "quadrupole_coupling_size_MHz": 3.53, "highest_NQR_line_MHz": 0.747}, "Ir": {"Vzz_1e21_V_per_m2": 0.0}, "Si": {"Vzz_1e21_V_per_m2": 0.0}}}, "ground_state": {"method": "r²SCAN", "program": "dft", "energy_above_hull_meV_per_atom": 19, "magnetic_order": "none"}, "notes_on_the_results": {"notes": ["By Löwdin's projections, V's d orbitals hold 4.03 electrons, and dxy + dx²−y² − (dxz + dyz)/2 − dz² is +0.14, with z along the axis of Vzz. These counts move charge from anions to cations, so they compare only between sites with like neighbours, and to about 0.03 electron. A positive imbalance makes Vzz more positive, but uneven p orbitals, which aren't counted, often outweigh it."]}, "run_times": {"this_property": ["r²SCAN single point with electric field gradients (8 atoms, 3,456 k-points): 8 s on 16 vCPUs (AMD EPYC).", "r²SCAN single point with electric field gradients (8 atoms, 2,000 k-points): 17 s on 4 vCPUs (AMD EPYC).", "r²SCAN single point (8 atoms, 864 k-points): 10 s on 4 vCPUs (AMD EPYC).", "Together these used 3.9 vCPU-minutes."]}}